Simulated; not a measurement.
{"formula": "Sr3Ir2C", "space_group": "C2/c", "property": "Mössbauer parameters", "of": {"nucleus": "193Ir"}, "method": {"name": "r²SCAN", "program": "dft", "known_error": "These runs use's own PAW data, which differ from the ground state's."}, "notes": ["Spin–orbit coupling is left out, which can move the gradients at and beside Ir. In our tests it moved some heavy elements' by next to nothing, and Bi's in Bi₂Se₃ by over half."], "values": {"sites": {"Ir": {"isomer_shift_mm_per_s": 1.97, "quadrupole_splitting_mm_per_s": -6.09, "Vzz_1e21_V_per_m2": -38.7, "asymmetry": 0.36, "Vzz_axis": "towards a neighbouring C"}}}, "structure": {"cell": {"a": 9.406, "b": 8.826, "c": 7.206, "beta": 100.48}, "sites": [["Sr", "4e", 0, 0.1071, 0.25], ["Sr", "8f", 0.1728, 0.4292, 0.9889], ["Ir", "8f", 0.1608, 0.2296, 0.6273], ["C", "4e", 0, 0.7816, 0.25]], "relaxed_in": "r²SCAN", "starting_structure": "a calculated one from the Alexandria database"}, "ground_state": {"method": "r²SCAN", "program": "dft", "energy_above_hull_meV_per_atom": 26, "magnetic_order": "none"}, "notes_on_the_results": {"notes": ["The parameters are for atoms at rest. Velocities are for the γ ray of 73 keV. The splitting has the sign of eQVzz, for the ground level's tabulated quadrupole moment Q of +751 mb (Stone, IAEA, INDC(NDS)-0833, 2021).", "By Löwdin's projections in the DFT code, Ir's d orbitals hold 7.99 electrons, and dxy + dx²−y² − (dxz + dyz)/2 − dz² is +0.54, with z along the axis of Vzz. These counts move charge from anions to cations, so they compare only between sites with like neighbours, and to about 0.03 electron. A positive imbalance makes Vzz more positive, but uneven p orbitals, which aren't counted, often outweigh it.", "The isomer shift is against Ir metal, from the density at the nucleus by a straight line that is fitted to the measured shifts of 7 sites. So few sites make the known error itself unsure, and five of them are complex ions, which we calculated in salts of our own choice."]}, "run_times": {"this_property": ["r²SCAN single point with electric field gradients (12 atoms, 648 k-points): 1.9 min on 4 vCPUs (Intel Xeon).", "r²SCAN single point with electric field gradients on a coarser k-mesh as a check (12 atoms, 320 k-points): 36 s on 4 vCPUs (Intel Xeon).", "r²SCAN single point (12 atoms, 320 k-points): 19 s on 16 vCPUs (AMD EPYC).", "Together these used 15 vCPU-minutes."]}}